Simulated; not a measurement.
{"formula": "Th3P4", "space_group": "I-43d", "property": "Seebeck coefficient against doping and temperature", "of": {"carriers": "electrons"}, "method": {"name": "Boltzmann equation at a constant relaxation time, on r²SCAN's bands with spin–orbit coupling", "program": "The DFT code and BoltzTraP2 26.3.1", "known_error": "In our tests on 18 doped crystals with gaps under 1 eV in r²SCAN, it missed 76 measured coefficients by 24 μV/K in the median, and nine in ten by under 100."}, "notes": ["BoltzTraP2 interpolated the bands from 99 k-points that symmetry leaves distinct, and misses further points near the edges by about 2 meV.", "The undoped values hang on the gap, and the coefficient above all on the assumption that electrons and holes have the same relaxation time. At 300 K they hold only for a perfect crystal, since a real one's defects can outnumber so few carriers.", "Each mass is that of one parabolic band with as many electrons and the same conductivity or Seebeck coefficient. Those are of the electrons alone, and count the undoped crystal's own among them.", "While one sign of carrier conducts, the coefficient depends on how the relaxation time changes with energy, and not on its length. The second set of values has scattering in proportion to the density of states, which in doped crystals missed measurements by more, nearly always falling short, and sometimes had the wrong sign.", "Doping only moves the Fermi level in the static crystal's bands, which is crude at 10²¹ per cm³. Phonon drag and polarons are left out, and whether the crystal can be so doped or so heated isn't calculated.", "The remaining notes are on the crystal's structure and ground state.", "With spin–orbit coupling a gap in r²SCAN is usually too narrow, so it needn't be nearer the real one than the gap without."], "caution": "Some of these results are doubtful; see the notes after them.", "structure": {"cell": {"a": 8.674}, "sites": [["Th", "12a", 0.375, 0, 0.25], ["P", "16c", 0.078, 0.078, 0.078]], "relaxed_in": "r²SCAN", "starting_structure": "a measured one from the Crystallography Open Database"}, "values": {"net_doping_per_cm3": [1e+18, 1e+19, 1e+20, 1e+21], "seebeck_coefficient_microvolt_per_K": {"300 K": [-416, -225, -76, -26], "600 K": [-211, -299, -139, -61], "900 K": [-80, -159, -188, -96]}, "seebeck_coefficient_with_scattering_by_density_of_states_microvolt_per_K": {"300 K": [-364, -176, -38, 18], "600 K": [-357, -251, -80, 24], "900 K": [-245, -233, -117, 13]}, "conductivity_over_relaxation_time_1e18_per_ohm_m_s": {"300 K": [0.076, 0.75, 6.6, 33], "600 K": [0.19, 0.69, 6.0, 32], "900 K": [1.1, 1.3, 5.3, 31]}, "undoped_seebeck_coefficient_microvolt_per_K": {"300 K": -170, "600 K": -105, "900 K": -69}, "undoped_seebeck_coefficient_with_scattering_by_density_of_states_microvolt_per_K": {"300 K": -672, "600 K": -363, "900 K": -246}, "undoped_conductivity_over_relaxation_time_1e18_per_ohm_m_s": {"300 K": 0.00091, "600 K": 0.16, "900 K": 1.1}, "undoped_carriers_of_each_sign_per_cm3": {"300 K": 7600000000000000.0, "600 K": 1.6e+18, "900 K": 1.3e+19}, "fermi_level_above_the_conduction_band_bottom_eV": {"300 K": [-0.06, 0.01, 0.13, 0.42], "600 K": [-0.14, -0.06, 0.1, 0.4], "900 K": [-0.12, -0.09, 0.06, 0.37]}, "conductivity_mass_in_electron_masses": {"300 K": [0.37, 0.38, 0.43, 0.85], "600 K": [0.42, 0.42, 0.47, 0.87], "900 K": [0.5, 0.5, 0.54, 0.91]}, "seebeck_mass_in_electron_masses": {"300 K": [0.55, 0.55, 0.57, 0.86], "600 K": [0.57, 0.57, 0.59, 1.0], "900 K": [0.63, 0.63, 0.66, 1.1]}, "highest_power_factor_over_relaxation_time_1e10_W_per_m_K2_s": {"300 K": 4.5, "600 K": 12, "900 K": 29}, "doping_at_that_power_factor_per_cm3": {"300 K": 3e+19, "600 K": 1e+21, "900 K": 1e+21}, "seebeck_coefficient_at_that_power_factor_microvolt_per_K": {"300 K": -137, "600 K": -61, "900 K": -96}, "with_a_coefficient_of_at_least_100_microvolt_per_K": {"highest_power_factor_over_relaxation_time_1e10_W_per_m_K2_s": {"600 K": 12, "900 K": 26}, "doping_at_that_power_factor_per_cm3": {"600 K": 9e+19, "900 K": 8e+20}, "seebeck_coefficient_at_that_power_factor_microvolt_per_K": {"600 K": -144, "900 K": -100}}, "gap_of_these_bands_eV": 0.43}, "ground_state": {"method": "r²SCAN", "program": "dft", "energy_above_hull_meV_per_atom": 0, "magnetic_order": "none"}, "notes_on_the_results": {"notes": ["The undoped crystal's own electrons and holes change the coefficient by 10 μV/K or more up to 10¹⁹ per cm³ at 600 K and up to 10¹⁹ at 900 K, and the second set's often at heavier doping and lower temperature too. Those values hang on the gap, and on giving electrons and holes the same relaxation time. r²SCAN usually makes a gap too narrow. HSE06 gives these bands a gap of 0.55 eV.", "The bands have a gap of 0.43 eV, against a gap of 0.53 eV without spin–orbit coupling. r²SCAN puts empty f bands too low and filled ones too high, so these results would be unreliable if the narrow f bands of Th lay near a band edge, which this calculation doesn't tell.", "Within 0.3 eV of their bottom, the conduction bands have minima at Γ (one valley, shared by 2 bands).", "The highest power factor is sought among the dopings of 10¹⁷ to 10²¹ per cm³ that give the coefficient the carriers' own sign, and leave the Fermi level within 0.5 eV of the gap. At 600 and 900 K it is still rising at one of those limits. At 600 and 900 K its coefficient is under 100 μV/K in size, so the carriers' own conduction of heat would leave a poor thermoelectric.", "The remaining notes are on the crystal's structure and ground state.", "At its size, the gap in r²SCAN is typically 20 to 40% too narrow, by our tests, and can be under half the real one."]}, "run_times": {"this_property": ["r²SCAN+SOC single point with band energies, 3 runs (14 atoms, 4×4×4 k-mesh): from 24 s (bands at 10 k-points) to 34 s (bands at 56 k-points) on 16 vCPUs, summing to 90 s.", "BoltzTraP2, band interpolation and Boltzmann transport (14 atoms, 30 bands, 99 irreducible k-points): 8 s on 4 vCPUs (AMD EPYC).", "BoltzTraP2, band interpolation and search for valleys (14 atoms, 30 bands, 99 irreducible k-points): 4 s on 4 vCPUs (AMD EPYC).", "Together these used 25 vCPU-minutes."]}}